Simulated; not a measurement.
{"formula": "CuCd(SeO3)2", "space_group": "P2_1/c", "property": "orbital make-up of the electronic states", "method": {"name": "r²SCAN+U (U = 3 eV on Cu), with Löwdin's projections of the states", "program": "our DFT code", "known_error": "In our tests on eleven compounds of Cr to Ni, VASP's U, which acts on other orbitals than our DFT code's, gave the d states 1 to 9 points more of the valence edge, in one made the lowest empty state another band's, and moved the d states' centre up by up to 0.4 eV and the anion's p down by up to 0.6 in the five where those were compared, while another choice of orbitals often changes a share by 10 to 60% of itself."}, "notes": ["Our DFT code projects the states on free atoms' orbitals, made orthogonal by Löwdin's method, and our own script averages over energy, so counts and shares are approximate.", "A shell's centre is the mean energy of the middle 80% of its filled states, over all its element's atoms, and its marks are the means around their 10% and 90% points. Its count includes its share of the bonds, so a formally empty shell has one too.", "What a shell has below the lowest energy that is counted, as in the 2s bands of N, O and F, is left out, so its count can be short.", "In our tests against measurement (in arXiv:1505.05245 and arXiv:2007.11150), r²SCAN put the d states of Zn and Cd 1.6 to 3.2 eV too high.", "Energies are from the valence-band top, and states are counted down to −12 eV, or −17 for Cd 4d. A shell may have gaps between its marks, so its centre is a mean and needn't be a level. Weight in a distant band can pull a mark far out, and the centre too.", "The U lowers the filled states of the shell that it acts on and raises the empty ones, so these figures depend on its size.", "The shares of the highest filled and the lowest empty state are means over any states that are degenerate with them. Those within 0.3 eV can differ, since a flatter band nearby can outweigh that state.", "The rest of the states lies in shells that aren't named, such as most elements' outer s, or in no orbital, as between the atoms. Most metals' empty p shells aren't projected on, so their neighbours' counts and shares take in part of that weight.", "These states are calculated without spin–orbit coupling, which would split Se 4p.", "The remaining notes are on the crystal's structure and ground state.", "In our tests on ten oxides and oxychlorides of divalent Cu, the gap in r²SCAN with a U missed measured ones by 0.4 eV on average, and was from 1.0 too narrow to 0.4 too wide.", "r²SCAN+U can choose the wrong magnetic order, or give one to a crystal that really has none."], "caution": "The crystal's structure or ground state is in some doubt; see the notes after the results.", "structure": {"cell": {"a": 7.512, "b": 10.457, "c": 7.289, "beta": 93.83}, "sites": [["Cu", "4e", 0.183, 0.0818, 0.4744], ["Cd", "4e", 0.2407, 0.0473, 0.0168], ["Se", "4e", 0.0659, 0.7216, 0.748], ["Se", "4e", 0.4447, 0.6045, 0.1967], ["O", "4e", 0.0429, 0.6232, 0.9317], ["O", "4e", 0.0429, 0.6136, 0.5723], ["O", "4e", 0.1404, 0.2068, 0.2715], ["O", "4e", 0.2853, 0.0134, 0.711], ["O", "4e", 0.3679, 0.0112, 0.3306], ["O", "4e", 0.4812, 0.634, 0.4237]], "relaxed_in": "r²SCAN+U (U = 3 eV on Cu)", "starting_structure": "a measured one from the Crystallography Open Database"}, "values": {"filled_shells": {"Cu 3d": {"electrons_per_atom": 9.2, "centre_eV": -3.19, "lower_mark_eV": -5.4, "upper_mark_eV": -1.3}, "Cd 4d": {"electrons_per_atom": 9.9, "centre_eV": -6.48, "lower_mark_eV": -7.0, "upper_mark_eV": -4.8}, "Se 4p": {"electrons_per_atom": 2.1, "centre_eV": -4.78, "lower_mark_eV": -7.0, "upper_mark_eV": -1.3}, "O 2p": {"electrons_per_atom": 5.0, "centre_eV": -2.82, "lower_mark_eV": -6.6, "upper_mark_eV": -0.6}}, "shares_within_0.3_eV_of_the_valence_band_top_percent": {"O 2p": 75, "Cu 3d": 11, "Se 4p": 6, "Cd 4d": 1, "the rest": 7}, "shares_within_0.3_eV_of_the_conduction_band_bottom_percent": {"Cu 3d": 65, "O 2p": 27, "Se 4p": 2, "the rest": 6}, "shares_of_the_highest_filled_state_percent": {"O 2p": 74, "Cu 3d": 15, "Se 4p": 5, "the rest": 6}, "shares_of_the_lowest_empty_state_percent": {"Cu 3d": 66, "O 2p": 24, "Se 4p": 3, "the rest": 7}, "other_spins_edge_below_the_valence_band_top_eV": 0.04, "other_spins_edge_above_the_conduction_band_bottom_eV": 2.11, "top_and_bottom_have_opposite_spins": true}, "ground_state": {"method": "r²SCAN+U", "program": "our DFT code", "energy_above_hull_meV_per_atom": 0, "magnetic_order": "ferromagnetic", "kind_of_order_is_decided_in_this_method": false}, "notes_on_the_results": {"notes": ["The remaining notes are on the crystal's structure and ground state.", "The magnetic order is undecided, since the lowest states are too close to rank with confidence.", "The gap depends on the order: in r²SCAN+U and on the same k-points, another state, with opposed spins and no net moment, has a gap that is 0.10 eV wider.", "The electrons with a U may settle in several states, and this is the lowest that a search found in this cell."]}, "run_times": {"this_property": ["Our DFT code, r²SCAN+U single point with density of states (40 atoms, 48 k-points, 384-point k-mesh for the density of states, spin-polarised): 6.7 min on 16 vCPUs (AMD EPYC)."]}}